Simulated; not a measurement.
{"formula": "TmMn12", "space_group": "I-4m2", "property": "magnetic moments under pressure", "method": {"name": "r²SCAN, from cells of slightly less and more volume with the shape and atoms relaxed, at 0 K", "program": "our DFT code", "known_error": "In our tests of r²SCAN on three strongly magnetic metals, the net moment's fall with pressure was within 12% of the measured one in two of them, but three times too small in YFe₂, and in 29 crystals whose d ln m/d ln V was 1 or more, another meta-GGA found no magnetic order in half, and typically differed by a factor of two in the rest; none of those tests used our PAW files with 4f in the core."}, "notes": ["r²SCAN can give V, Cr or Mn moments that are too large, or that the real metal lacks, and may then make it far too soft. In one test, on ten metals in which a third or more of the atoms were of those elements and had at least 1 μB, three bulk moduli were 24 to 43% below the measured ones, and the rest within 18%.", "The remaining notes are on the crystal's structure and ground state.", "Tm is calculated as trivalent, with its 4f electrons held in the core, so their moment and levels are left out. Its PAW file is pslibrary's, regenerated with an added f projector that was set by agreement with VASP.", "A non-collinear magnetic order, of which none was calculated, may be lower.", "r²SCAN can give a metal moments that are too large, or that the real one lacks, and can choose the wrong order.", "r²SCAN's large moments on Mn made several metals' volumes over 5% too large in our tests."], "caution": "The crystal's structure or ground state is in some doubt; see the notes after the results.", "values": {"log_moment_slope_with_log_volume": 0.74, "hydrostatic_bulk_modulus_GPa": 67.4}, "structure": {"cell": {"a": 9.02, "c": 5.023}, "sites": [["Tm", "2a", 0, 0, 0], ["Mn", "8h", 0.2465, 0.7465, 0.25], ["Mn", "8i", 0.222, 0, 0.5274], ["Mn", "8i", 0.3513, 0, 0.0354]], "relaxed_in": "r²SCAN", "starting_structure": "a calculated one from the Materials Project"}, "ground_state": {"method": "r²SCAN", "program": "our DFT code", "energy_above_hull_meV_per_atom": 18, "magnetic_order_without_4f_moments": "antiferromagnetic", "kind_of_order_is_decided_in_this_method": false}, "notes_on_the_results": {"notes": ["With 2% less and more volume (steps of 0.02 in ln V), and the shape and atoms relaxed, in the same magnetic order, the pressure changes by +1.39 and −1.30 GPa, which is a bulk modulus of 67.4 GPa. Each 1% of volume changes a by 0.32% and c by 0.36%.", "The integral of the spin density's size, which is 3.62 μB per atom, changes by −1.52% when squeezed and by +1.44% when stretched, so d ln m/d ln V is 0.74.", "The remaining notes are on the crystal's structure and ground state.", "The crystal's relaxation began in space group I4/mmm with 13 atoms in the primitive cell, and didn't keep that symmetry.", "The magnetic order is undecided, since the runs disagree on how the lowest states rank.", "Against the structure on which the magnetic orders were first compared, the lowest one's relaxation strains the crystal by up to 1.9% and shifts atoms by up to 0.18 Å."]}, "run_times": {"this_property": ["Our DFT code, r²SCAN relaxation in a fixed cell, 5 runs (26 atoms, 250 k-points, spin-polarised): from 2.1 min (2 steps) to 4.5 min (6 steps) on 16 vCPUs (AMD EPYC), summing to 15 min."]}}